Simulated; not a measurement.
{"formula": "MgTe", "space_group": "P6_3mc", "property": "relaxed structure and ground state", "method": {"name": "BLYP", "program": "dft", "in_general": "The crystal is relaxed with density functional theory in a plane-wave PAW code, using BLYP, a GGA functional, with spin. DFT starts from a learned potential's guess (PET-MAD or PET-OMat) where that lies near the starting structure, and from the starting structure too where the guess goes far. A few collinear magnetic orders are tried wherever a moment survives, and the relaxation keeps the starting symmetry unless such an order lowers it. All this is at 0 K, for perfectly ordered crystals, without zero-point energy, spin–orbit coupling, a Hubbard U or long-range dispersion forces.", "caveats": ["Spin–orbit coupling, which is left out, may narrow this gap. In our tests on 257 tellurides, pooled over methods from PBE and r²SCAN to hybrids and G₀W₀, it took 0.2 eV off the gap in the median, and up to 0.6."]}, "structure": {"cell": {"a": 4.658, "c": 7.605}, "sites": [["Mg", "2b", "1/3", "2/3", 0], ["Te", "2b", "1/3", "2/3", 0.3757]], "relaxed_in": "BLYP", "starting_structure": "a measured one from the Crystallography Open Database", "before_relaxation": {"space_group": "P6_3mc", "cell": {"a": 4.54, "c": 7.395}, "sites": [["Mg", "2b", "1/3", "2/3", 0], ["Te", "2b", "1/3", "2/3", 0.37]]}}, "values": {"volume_Å3_per_atom": 35.73, "density_g_per_cm3": 3.53, "formation_energy_eV_per_atom": -1.082, "band_gap_eV": 2.27, "least_direct_gap_eV": 2.27, "magnetic_order": "none"}, "measured": ["Measured at an unlisted temperature: a = 4.540 Å and c = 7.395 Å (Klemm and Wahl, Zeitschrift für anorganische und allgemeine Chemie 266, 289, 1951; COD 1538744). The relaxed volume is 8.3% larger. In the measured cell, the relaxed fractional coordinates put every atom within 0.03 Å of its measured place."], "notes_on_the_results": {"notes": ["Relaxed MgTe: space group P6_3mc, 4 atoms in the primitive cell, 35.73 Å³ per atom, 3.53 g/cm³", "Neighbours: Mg has 4 Te (3 at 2.85 and 1 at 2.86 Å) [MgTe₄ tetrahedron]. Te has 4 Mg (3 at 2.85 and 1 at 2.86 Å).", "Formation energy: −1.082 eV per atom, from hcp Mg (space group P6_3/mmc) and trigonal Te (space group P3_121).", "Magnetism: no moments survive from a start with parallel spins.", "Band gap (BLYP): 2.27 eV, direct, at Γ. Spin–orbit coupling, which is left out, may narrow this gap. In our tests on 257 tellurides, pooled over methods from PBE and r²SCAN to hybrids and G₀W₀, it took 0.2 eV off the gap in the median, and up to 0.6."]}, "run_times": {"this_calculation": ["BLYP single point (4 atoms, 75 k-points, spin-polarised): 2 s on 4 vCPUs (AMD EPYC).", "BLYP relaxation, 3 runs (4 atoms): from 4 s (75 k-points, 2 steps) to 7 s (320 k-points, 4 steps) on 4 vCPUs, summing to 18 s.", "BLYP single point with band energies, 2 runs (4 atoms, 75 k-points): 1 s (bands at 3 k-points) and 9 s (bands at 60 k-points) on 4 vCPUs.", "Together these used 2.0 vCPU-minutes."]}}